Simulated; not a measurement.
{"formula": "Y6SbP4", "space_group": "Cmcm", "property": "magnetic ground state among collinear orders", "method": {"name": "r²SCAN", "program": "dft", "known_error": "On metals with no moment on V to Ni or in an f shell in our tests, it told rightly whether a magnet has a net moment or is an antiferromagnet in 4 of 7, gave moments to 7 of 18 that have no magnetic order, and made weak magnets' moments several times too large. Its competing phases and elements may have used any of our builds. Put on one zero, their energies agreed within 0.13 meV per atom in nine of ten, but about one magnetic run in fifty ended in another state."}, "notes": ["The moments are spins alone, and a site's is that within a sphere whose radius is about 0.4 of its atom's shortest bond.", "A label such as Y2 counts that element's sites, in the structure's order.", "The values leave out spin–orbit coupling."], "caution": "Some of these results are doubtful; see the notes after them.", "values": {"magnetic_order": "antiferromagnetic", "kind_of_order_is_decided_in_this_method": true, "net_moment_μB_per_formula_unit": 0.0, "site_moments_μB": {"Y2": [0.07, -0.07], "Y4": [0.05, -0.05]}, "list_of_orders": [{"order": "the ground state's order", "energy_meV_per_magnetic_atom": -16.9}, {"order": "parallel spins", "energy_meV_per_magnetic_atom": -10.1}, {"order": "no moments", "energy_meV_per_magnetic_atom": 0}]}, "structure": {"cell": {"a": 4.064, "b": 13.244, "c": 20.356}, "sites": [["Y", "4a", 0, 0, 0], ["Y", "4c", 0, 0.1657, 0.25], ["Y", "8f", 0, 0.2723, 0.581], ["Y", "8f", 0, 0.4613, 0.1588], ["Sb", "4c", 0, 0.8381, 0.25], ["P", "8f", 0, 0.0936, 0.1248], ["P", "8f", 0, 0.3629, 0.0421]], "relaxed_in": "r²SCAN", "starting_structure": "a calculated one from the Alexandria database"}, "ground_state": {"method": "r²SCAN", "program": "dft", "energy_above_hull_meV_per_atom": 0}, "notes_on_the_results": {"notes": ["By their coarse meshes of k-points, the list's energies can be several meV off.", "Spins are parallel out to 4.06 Å, and opposed in all of the Y2–Y4 pairs at 4.33 Å and in none of the Y4–Y4 pairs at 5.51 Å. DFT often gives a metal weak moments that the real one lacks, so this one's may not be real.", "This is the lowest state found from six collinear starts. The list's distances and energies, per magnetic atom, are from rougher runs with fewer k-points, on the structure relaxed from parallel spins. With the two compared states relaxed and with the full k-points, this state lies 7.1 meV per magnetic atom below parallel spins. Most of the moment lies outside the spheres of the atoms that count as magnetic, so these energies aren't couplings between those atoms' spins. The list leaves out further states, from −10.2 up. The atoms that count as magnetic here are half of the Y."]}}